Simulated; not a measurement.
{"formula": "Cu2Ga2Te3S", "space_group": "C2", "property": "point defect", "of": {"defect": "Te vacancy", "site": ["Te", "2a", 0, 0.7312, 0]}, "method": {"name": "HSE06 supercell at one k-point, with the atoms held where r²SCAN+rVV10 left them after a search in PBEsol, and corrected for its size", "program": "VASP 6.6.1, with our DFT code for the band gap and the permittivities, and pydefect 0.10.1 for the correction", "known_error": "Seven anion vacancies' levels were 0.5 eV from measured ones on average."}, "notes": ["Charges from +2 to −2 were calculated, in a supercell of 48 atoms whose images lie 10.9 Å apart. There, at one mean-value k-point, away from Γ, VASP relaxed 14 defect structures with PBEsol, and then, with r²SCAN+rVV10, the best at each charge that the defect held. A relaxation stops, often at its first step in the second functional, once it is predicted to gain under 4 meV more in the first or 8 meV in the second, and that gain is counted. One that runs out of steps may have up to 50 meV left. The size correction (after Kumagai and Oba) uses a static permittivity of 12.4 to 13.4 by axis. Of two sites it is on the one that is lowest at a charge of +2, by 0.35 eV in PBEsol. Its other charges were started only there, and on another site its levels may differ.", "Only the nearest neighbours are listed, so longer bonds may be left out.", "The remaining notes are on the crystal's structure and ground state.", "r²SCAN+rVV10 puts Cu's and Ag's filled d levels too high, so such a compound's gap is typically 0.6 to 1.1 eV too narrow, and can close."], "caution": "Some of these results are doubtful; see the notes after them.", "values": {"host_band_gap_eV": 1.48, "stable_charges": [2, 0, -1, -2], "further_charges_may_be_stable": true, "transition_levels": [{"charges": "+2/0", "above_valence_band_eV": 0.11, "below_conduction_band_eV": 1.37}, {"charges": "0/-1", "above_valence_band_eV": 0.98, "below_conduction_band_eV": 0.5}, {"charges": "-1/-2", "above_valence_band_eV": 1.02, "below_conduction_band_eV": 0.46}]}, "structure": {"cell": {"a": 12.885, "b": 5.837, "c": 5.816, "beta": 116.17}, "sites": [["Cu", "4c", 0.113, 0, 0.8357], ["Ga", "4c", 0.1194, 0.4545, 0.3866], ["Te", "2a", 0, 0.7312, 0], ["Te", "4c", 0.2495, 0.7221, 0.7656], ["S", "2b", 0, 0.2252, 0.5]], "relaxed_in": "r²SCAN+rVV10", "starting_structure": "a calculated one, made by putting other elements into a structure from the Materials Project or the Crystallography Open Database and relaxing it with the learned potential PET-OMat"}, "ground_state": {"method": "r²SCAN+rVV10", "program": "our DFT code", "energy_above_hull_meV_per_atom": 29, "magnetic_order": "none"}, "notes_on_the_results": {"notes": ["VASP then ran HSE06 on five of the defect's structures and on the perfect cell, with the atoms held. Those are the states that were stable in r²SCAN or might become so, and the hybrid hasn't tested any other charge. The valence-band top is the perfect cell's highest level, moved by r²SCAN's step from its k-point to the true top, and the gap of 1.5 eV is HSE06's by our DFT code. These values leave out spin–orbit coupling, which narrows the ground state's gap by 0.09 eV.", "As the Fermi level rises through the gap, the defect's charge seems to go from +2 to 0, then −1, then −2. (+2/0) lies 0.11 eV above the valence-band top and 1.37 eV below the conduction-band bottom. It takes more than one electron at once (negative U), and there the charge +1 lies 0.71 eV higher. (0/−1) lies 0.98 eV above the valence-band top and 0.50 eV below the conduction-band bottom. (−1/−2) lies 1.02 eV above the valence-band top and 0.46 eV below the conduction-band bottom.", "Counting from the valence-band top, the study from r²SCAN+rVV10's energies, in the same gap, has (+2/0) at 0.12 eV; (0/−1) at 0.96 eV; (−1/−2) at 1.08 eV. Not all of that study's levels are settled.", "At a charge of +2, one Ga atom nearby moves 1.0 Å away from the site, and then has 1 S at 2.26 Å and 2 Te at 2.57 Å, while one other Ga atom moves 1.0 Å away from the site. At a charge of 0, its 2 nearest Cu (at first 2.59 Å away) move about 0.45 Å outwards, and its 2 nearest Ga (at first 2.64 Å away) move about 0.55 Å inwards. At a charge of −1, with one unpaired electron and 44% of the atoms' spin on two Ga, its 2 nearest Cu (at first 2.59 Å away) move about 0.4 Å outwards, and its 2 nearest Ga (at first 2.64 Å away) move about 0.65 Å inwards. At a charge of −2, its 2 nearest Cu (at first 2.59 Å away) move about 0.3 Å outwards, and its 2 nearest Ga (at first 2.64 Å away) move about 0.75 Å inwards.", "That near the valence-band top, and at so high a charge, (+2/0) may not lie in the gap at all, given the error of the correction for the cell's size.", "The study in r²SCAN has these doubts, which the hybrid hasn't tested. A separate search, for the crystal's doping limits, found this defect lower, with a formation energy at the valence-band top of 3.74 eV at a charge of −2, though perhaps on another site. So a stable charge or a level may be missing or wrong here.", "The charge −1 is stable by only 0.02 eV, which is within this method's error, so it may not be stable at all."]}, "run_times": {"this_property": ["Our DFT code, r²SCAN single point, 2 runs (8 atoms): 10 s (48 k-points) and 20 s (200 k-points) on 4 vCPUs (AMD EPYC).", "Our DFT code, r²SCAN single point with band energies, 2 runs (8 atoms): 8 s (5×5×5 k-mesh, bands at 4 k-points) and 17 s (135 k-points, bands at 179 k-points) on 16 vCPUs.", "Our DFT code, r²SCAN single point with band energies (8 atoms, 135 k-points, bands at 5 k-points): 18 s on 4 vCPUs (AMD EPYC).", "Our DFT code, HSE06 single point with band energies (8 atoms, 75 k-points, bands at 2 k-points): 91 s on 16 vCPUs (AMD EPYC).", "Our DFT code, r²SCAN DFPT Γ-point phonons, permittivity and Born charges with their ground state (8 atoms, 135 k-points, 320-point k-mesh for the density and further k-points of its own for the field's response): 5.6 min on 4 vCPUs (AMD EPYC 9R45).", "pydefect, finite-size charge corrections, 19 runs: 2 s each on 4 vCPUs, summing to 38 s.", "Its runs, timed or not, include those on the perfect crystal, and the semilocal search for the defect's structures."]}}